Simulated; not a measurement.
{"material": "amorphous Ti₆₀Si₄₀", "nominal_atomic_percent": {"Si": 40, "Ti": 60}, "how_its_cells_were_made": "The learned potential PET-MAD-S 1.6 cooled 6 melts of about 100 atoms (starting temperature 2100 to 2300 K) at 23 to 26 K/ps, with its pressure corrected to DFT's, to 45% of their starting temperature, and then to 300 K in a few ps. VASP, in r²SCAN at one k-point, without spin, then relaxed each glass's atoms and volume at 0 K. So fast a quench leaves more disorder than a real glass has, and the composition may really crystallise or unmix.", "cell": "Number 3 of 6. One cell's values scatter about the glass's.", "atoms_in_the_cell": {"Si": 40, "Ti": 60}, "structure": {"method": "A learned potential's quench, relaxed in r²SCAN by VASP.", "cubic_cell_side_angstrom": 11.569, "positions_angstrom": {"Si": [[8.54, 1.62, 5.7], [3.72, 1.53, 5.34], [2.45, 8.35, 5.11], [1.16, 2.31, 2.42], [0.42, 1.08, 10.91], [7.87, 11.34, 10.23], [2.52, 3.63, 0.92], [3.46, 8.75, 10.3], [2.5, 5.09, 8.13], [8.57, 3.49, 9.13], [10.08, 7.96, 11.24], [8.15, 7.1, 9.91], [0.62, 9.27, 0.65], [5.99, 9.71, 4.82], [5.19, 6.18, 4.8], [11.02, 2.85, 9.21], [0.25, 4.86, 5.37], [8.78, 11.17, 1.02], [1.98, 0.44, 6.6], [3.58, 3.45, 6.77], [8.79, 7.6, 3.33], [9.27, 2.05, 1.78], [0.63, 9.55, 8.69], [5.73, 5.45, 0.59], [11.21, 10.32, 3.89], [9.71, 4.62, 2.03], [1.13, 5.4, 11.38], [4.35, 0.68, 10.75], [6.52, 7.34, 8.02], [5.88, 7.74, 1.4], [5.93, 3.21, 2.35], [4.69, 3.46, 9.06], [4.78, 10.91, 2.91], [10.47, 6.43, 6.54], [7.27, 4.92, 5.58], [5.33, 10.47, 7.01], [6.8, 0.47, 7.73], [3.57, 7.24, 8.53], [10.16, 10.36, 7.67], [2.2, 7.03, 3.1]], "Ti": [[3.63, 5.42, 10.46], [8.21, 6.64, 0.89], [10.41, 10.44, 10.43], [0.99, 7.62, 10.2], [9.75, 8.74, 5.51], [4.48, 8.24, 3.44], [2.79, 5.72, 5.42], [4.61, 8.11, 6.41], [7.25, 9.62, 2.65], [7.83, 9.41, 8.4], [7.79, 3.68, 0.48], [7.61, 9.16, 11.42], [0.92, 4.88, 2.74], [2.03, 9.74, 2.79], [9.44, 1.64, 10.89], [5.11, 5.47, 7.38], [9.79, 3.67, 6.66], [2.05, 10.75, 10.62], [6.44, 0.78, 1.02], [11.35, 6.9, 1.64], [3.58, 10.62, 5.18], [1.26, 7.39, 7.2], [9.51, 5.51, 4.39], [1.01, 2.92, 7.1], [3.95, 5.11, 2.6], [5.49, 10.38, 9.61], [11.29, 0.24, 1.62], [8.13, 10.67, 5.89], [0.08, 7.53, 4.38], [4.65, 9.87, 0.65], [5.63, 7.51, 10.4], [2.09, 3.29, 4.53], [9.94, 5.32, 10.68], [8.01, 3.17, 3.79], [2.13, 2.9, 9.92], [9.09, 0.23, 3.57], [0.73, 9.88, 6.1], [2.52, 0.88, 0.9], [2.97, 9.85, 7.91], [0.45, 0.48, 8.5], [6.72, 3.05, 7.23], [7.25, 7.59, 5.53], [1.42, 0.57, 4.1], [9.99, 9.24, 1.94], [11.41, 3.25, 0.49], [6.89, 5.66, 3.02], [3.85, 1.81, 2.85], [8.43, 5.73, 7.73], [4.79, 3.06, 0.05], [5.12, 3.64, 4.75], [0.06, 5.26, 8.62], [6.61, 1.91, 9.86], [2.91, 7.46, 0.79], [6.12, 0.76, 4.84], [10.74, 2.76, 3.94], [10.88, 0.63, 5.95], [6.61, 4.94, 9.84], [4.17, 1.06, 7.99], [9.19, 1.1, 8.23], [10.26, 7.86, 8.59]]}}, "density": {"method": "The volume that VASP's r²SCAN gave after the learned potential's quench.", "known_error": "Against 31 measured amorphous metals it was 3% high on average, and its root-mean-square error in a change was 9%.", "g_per_cm3": 4.28}, "resistivity": {"method": "Calculated by the Kubo–Greenwood formula, in r²SCAN without spin, by our plane-wave PAW DFT code, at 500 eV on a shifted 3×3×3 mesh. The formula's delta function is broadened to a half-width of 0.1 eV at 1/e of its height. The conductivity is averaged over the axes. The structure is VASP's relaxed one, with no thermal motion, so the temperature enters only by the Fermi function. Spin–orbit coupling, localisation beyond the cell, and a real sample's impurities, voids and surfaces are left out.", "known_error": "It narrowly missed our bar on 93 measured amorphous metals with under 40% of Mn, Fe and Co. It was about 10% low on average, and the root-mean-square error of the logarithm was 26% (32% among films), against 53% for one constant. By a split made afterwards, the 71 that are based on transition metals give 21% against 28%, with 83% of clearly different pairs in the right order, where our bar is 85%. All ten that measure over 300 µΩ cm came out at 0.4 to 0.7 of that. Only one of the 93 held nitrogen, and none was a boride or phosphide of an early transition metal.", "at_300_k_microohm_cm": 204.0, "at_other_broadenings_microohm_cm": {"0.05 eV": 214.0, "0.2 eV": 200.0, "0.4 eV": 202.0}, "notes_on_the_results": {"cautions": ["The ten checked alloys that were calculated at over 200 µΩ cm came out at 0.5 to 1.4 of their measured values, and mostly too low."]}}, "density_of_states": {"method": "Our sums over the same levels, in r²SCAN without spin, by our plane-wave PAW DFT code, each broadened by exp(−x²/s²) with s = 0.15 eV, and counting both spins.", "known_error": "It wasn't checked against measurements. A measured Sommerfeld coefficient is larger than the bare one, by the electrons' coupling to vibrations and spins.", "at_the_fermi_level_per_ev_and_atom": 0.76}, "run_times": ["r²SCAN ground state and Kubo–Greenwood sums in our DFT code (100 atoms): 177 s on 16 vCPUs (AMD EPYC)."]}